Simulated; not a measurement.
{"molecule": "MnH2", "what": "How manganese dihydride ionises, takes up an electron and breaks into ions, in the gas", "formula": "H2Mn", "about": "Each species is calculated as one molecule in vacuum, in its lowest form found. Molecules are chosen to fill series, and some have never been made.", "series": ["The ions of MH2, in the gas", "The ions of MnX2, in the gas", "Ions by the loss of H from MH2, in the gas", "Ions by the loss of X from MnX2, in the gas"], "method": {"program": "PySCF 2.15.1, with density fitting. Our own code converges most of its orbitals, by direct minimisation, moves the atoms, and does some of its sums in a faster order.", "structures": "Relaxed in ωB97X-D3(BJ) and def2-TZVP (def2-SVP on C and H past 12 atoms), with core potentials beyond Kr, and with diffuse s and p functions for an anion. Differences of its forces gave the harmonic vibrations. Hirshfeld's charges and spins rest on spherical, spin-restricted Hartree–Fock atoms in their ground configurations, with fractional fillings.", "search": "A neutral's shapes, conformers and spins were searched with the learned potential OrbMol-v2, and then with DFT. Each ion was relaxed in its likely spins, first in def2-SVP, from the neutral's structure, from forms that the potential proposed and, with up to 8 atoms, from stretched and bent ones. It's the lowest form that any start reached, even if its bonds changed. Other isomers weren't searched for, and may lie lower.", "energies": "Differences of single points on those structures, with all electrons and scalar relativity (X2C), in x2c-TZVPPall with diffuse s, p and d functions (on H, x2c-TZVPall with a diffuse s). Each electronic state is the lowest found in ωB97X-D3(BJ), and the other methods start from it. Open shells are unrestricted, and so is a singlet where that was found to lower it. The main method is ωB97M-V, whose VV10 term is added after convergence, and B2GP-PLYP is a double hybrid. Each species has the spin that is lowest in ωB97M-V, unless all three other functionals put another lower. PBE0, and r²SCAN more so, tend to spread a hole or an extra electron too widely, which makes such ions too stable. An anion counts only if it holds its electron, in ωB97M-V and at its own structure, since the energy of one that doesn't depends on the basis.", "CCSD(T)": "On BHandHLYP's determinant of the same state, in x2c-QZVPPall with diffuse s to f functions (on H, x2c-TZVPPall with diffuse s and p). The empty orbitals are cut to the natural ones with fillings over about 10⁻⁴, and MP2 adds the rest. The valence is correlated, with the outer core of groups 1 to 12 and the filled d shell of groups 13 and 14. It isn't extrapolated to a complete basis.", "shared_terms": "Every method's value includes the same spin–orbit shift, from two-component X2C with Boettger's screening, in a split-valence basis, with 30% exact and 70% non-collinear Slater exchange, whose spin part is scaled where a transition metal's spin would otherwise change. In tests that scaling itself lowered a state by up to 0.14 eV (2% of an ionisation energy), and which states had it isn't recorded. The shift can also miss much of a degenerate level's lowering, which matters most in small radicals of heavy metals. Adiabatic values and thresholds are for 0 K, with the same unscaled zero-point energies. Vertical ones have none. An affinity is positive where the anion lies below the neutral."}, "checks_against_measurements": ["On 24 measured vertical ionisation energies of transition metals' compounds (d⁰ and d¹⁰ halides and oxides, metallocenes and two carbonyls), ωB97M-V is off by a mean of 0.22 eV (2.3%), which passes the limit of 5% that was set beforehand, as do its trends. It had no case like this one, so this counts as unchecked.", "On 23 measured adiabatic ionisation energies of transition metals' compounds (small oxides, carbonyls, Cp compounds and three monofluorides), ωB97M-V is off by a mean of 0.22 eV (2.9%), which passes the limit of 5% that was set beforehand, as do its trends. It had no case like this one, so this counts as unchecked.", "On 36 measured adiabatic electron affinities of transition metals' compounds (mostly oxides and carbonyls, with only two halides), ωB97M-V is off by a mean of 0.20 eV (9.8%), which passes the limit of 12% that was set beforehand, as do its trends. Its mean signed error is -5.6%, and its largest is 0.82 eV. Its differences between related molecules are 32% off, and 71 of the 72 that are clearly not zero have the right sign. The other methods' mean errors are PBE0-D3(BJ) 9.5% on 36, r²SCAN-D4 10.7% on 36, B2GP-PLYP-D3(BJ) 18.5% on 36, CCSD(T) 4.9% on 30.", "On 14 measured vertical detachment energies (two thirds of them of metal halides' closed-shell anions), ωB97M-V is off by a mean of 0.13 eV (2.7%), but that is too few to judge. It gave no value for 1 more. Its mean signed error is -2.0%, and its largest is 0.22 eV. Its differences between related molecules are 17% off, and 5 of the 5 that are clearly not zero have the right sign. The other methods' mean errors are PBE0-D3(BJ) 11.1% on 14, r²SCAN-D4 15.0% on 14, B2GP-PLYP-D3(BJ) 5.4% on 14, CCSD(T) 1.2% on 14.", "On 16 measured thresholds of dissociative ionisation (of halomethanes, three hydrides and three carbonyls), ωB97M-V is off by a mean of 0.25 eV (2.1%), which passes the limit of 3% that was set beforehand, as do its trends. It had no case like this one, so this counts as unchecked.", "Vertical affinities and the other thresholds have no check of their own."], "check_of_the_search": "120 of these molecules, of up to 25 atoms, were drawn at random and calculated again from other starts, with twice the search. Of 63 main-group ones, 59 kept their ionisation energies and adiabatic affinity within 0.05 eV (about 0.5% of an ionisation energy), and in 1 a value changed by over 0.2 eV or only one search found the ion. Of 57 with a transition metal, 54 kept their ionisation energies and adiabatic affinity within 0.05 eV (about 0.5% of an ionisation energy), and in none a value changed by over 0.2 eV or only one search found the ion.", "check_in_a_second_code": "Psi4 1.11 repeated ωB97M-V's single points for 56 small molecules drawn at random, from its own first guess and with no search for the electronic state. Of 99 adiabatic ionisation energies and affinities, 88 agree within 0.02 eV (about 0.2% of an ionisation energy, or 1% of an affinity), and 9 differ by over 0.1 eV. In 8 of those Psi4's total energies are the higher, as they would be if it stopped in a higher state. The median difference is 0.3 meV. ", "doubts": ["Some of these results are doubtful; see the notes after them."], "ionisation": {"vertical_ionisation_energy": {"eV": {"ωB97M-V": 9.83, "PBE0-D3(BJ)": 9.59, "r²SCAN-D4": 9.49, "B2GP-PLYP-D3(BJ)": 9.69, "CCSD(T)": 9.76}, "agreement": "They agree on its sign, and span 0.34 eV (3% of ωB97M-V's).", "of_which_eV": {"spin–orbit": 0.0}}, "adiabatic_ionisation_energy": {"the_ion_is": "rearranged", "eV": {"ωB97M-V": 8.24, "PBE0-D3(BJ)": 8.31, "r²SCAN-D4": 8.4, "B2GP-PLYP-D3(BJ)": 8.26, "CCSD(T)": 8.64}, "agreement": "They agree on its sign, and span 0.40 eV (5% of ωB97M-V's).", "of_which_eV": {"zero-point": 0.1, "spin–orbit": 0.0}}, "the_ion's_relaxation_from_the_neutral's_structure_in_ωB97M-V_eV": -1.69, "the_orbital_that_is_emptied_in_ωB97M-V": {"percent_on": {"H 1s": 96}, "rms_radius_Å": 1.9, "without_that_electron_it_is_a": "septet"}, "notes": ["MnH2⁺ has 1 new H–H contact at a bonding distance (0.82 Å).", "A spectrum is unlikely to show the adiabatic value, since that form is so unlike the neutral, and a barrier may lie between them.", "In the search's def2-SVP, the lowest form with the neutral's bonds is a septet 1.8 eV higher, which may not be a minimum."]}, "attachment": {"vertical_electron_affinity": {"eV": {"ωB97M-V": 0.53, "PBE0-D3(BJ)": 0.39, "r²SCAN-D4": 0.51, "B2GP-PLYP-D3(BJ)": 0.04, "CCSD(T)": 0.27}, "agreement": "They leave its sign open, as one is within 0.05 eV of zero, and span 0.49 eV (92% of ωB97M-V's).", "of_which_eV": {"spin–orbit": 0.0}}, "adiabatic_electron_affinity": {"eV": {"ωB97M-V": 0.54, "PBE0-D3(BJ)": 0.4, "r²SCAN-D4": 0.52, "B2GP-PLYP-D3(BJ)": 0.05, "CCSD(T)": 0.28}, "agreement": "They leave its sign open, as one is within 0.05 eV of zero, and span 0.49 eV (91% of ωB97M-V's).", "of_which_eV": {"zero-point": 0.01, "spin–orbit": 0.0}}, "anion's_vertical_detachment_energy": {"eV": {"ωB97M-V": 0.53, "PBE0-D3(BJ)": 0.39, "r²SCAN-D4": 0.51, "B2GP-PLYP-D3(BJ)": 0.04, "CCSD(T)": 0.27}, "agreement": "They leave its sign open, as one is within 0.05 eV of zero, and span 0.49 eV (92% of ωB97M-V's).", "of_which_eV": {"spin–orbit": 0.0}}, "the_ion's_relaxation_from_the_neutral's_structure_in_ωB97M-V_eV": 0.0, "the_extra_electron's_orbital_in_the_relaxed_anion_in_ωB97M-V": {"percent_on": {"Mn 3d": 49, "Mn 4s": 40, "beyond the free atoms' filled and partly filled shells": 8}, "rms_radius_Å": 2.1, "without_that_electron_it_is_a": "sextet"}}, "breaking": {"a_threshold_is": "The least energy that an electron has to bring, for two parts at rest in their lowest forms. An ion can appear later than that, since no barrier or rate of breaking is calculated, and attachment happens only at the molecule's resonances, which aren't calculated either. A negative threshold means that the step gives out energy. To break a bond into neutrals or an ion pair, an electron usually has to excite the molecule first, which can take several eV more than the energy given. Only the breaks that are listed were calculated, and another, such as one within a ligand or the loss of H2 or HX, may need less.", "breaks": [{"parts": [{"species": "MnH", "name": "manganese monohydride", "spins": {"MnH": "septet", "MnH⁺": "sextet", "MnH⁻": "sextet"}, "in_ωB97M-V_eV": {"adiabatic ionisation energy": 6.97, "adiabatic electron affinity": 0.93}}, {"species": "H", "name": "hydrogen atom", "spins": {"H": "doublet", "H⁺": "singlet", "H⁻": "singlet"}, "in_ωB97M-V_eV": {"adiabatic ionisation energy": 13.45, "adiabatic electron affinity": 0.76}}], "thresholds": [{"bond dissociation energy at 0 K": "MnH2 → MnH + H", "eV": {"ωB97M-V": 3.07, "PBE0-D3(BJ)": 2.87, "r²SCAN-D4": 2.92, "B2GP-PLYP-D3(BJ)": 2.92, "CCSD(T)": 2.99}, "agreement": "They agree on its sign, and span 0.20 eV (7% of ωB97M-V's).", "of_which_eV": {"zero-point": -0.15, "spin–orbit": 0.0}}, {"dissociative ionisation": "e⁻ + MnH2 → MnH⁺ + H + 2 e⁻", "eV": {"ωB97M-V": 10.04, "PBE0-D3(BJ)": 9.9, "r²SCAN-D4": 10.0, "B2GP-PLYP-D3(BJ)": 9.9, "CCSD(T)": 10.04}, "agreement": "They agree on its sign, and span 0.14 eV (1% of ωB97M-V's).", "of_which_eV": {"zero-point": -0.13, "spin–orbit": 0.0}, "dissociation_energy_of_MnH2⁺_into_these_in_ωB97M-V_eV": 1.8}, {"dissociative ionisation": "e⁻ + MnH2 → MnH + H⁺ + 2 e⁻", "eV": {"ωB97M-V": 16.52, "PBE0-D3(BJ)": 16.51, "r²SCAN-D4": 16.53, "B2GP-PLYP-D3(BJ)": 16.49, "CCSD(T)": 16.59}, "agreement": "They agree on its sign, and span 0.10 eV (1% of ωB97M-V's).", "of_which_eV": {"zero-point": -0.15, "spin–orbit": 0.0}, "dissociation_energy_of_MnH2⁺_into_these_in_ωB97M-V_eV": 8.28}, {"dissociative attachment": "e⁻ + MnH2 → MnH⁻ + H", "eV": {"ωB97M-V": 2.14, "PBE0-D3(BJ)": 2.18, "r²SCAN-D4": 2.2, "B2GP-PLYP-D3(BJ)": 2.22, "CCSD(T)": 2.18}, "agreement": "They agree on its sign, and span 0.08 eV (4% of ωB97M-V's).", "of_which_eV": {"zero-point": -0.17, "spin–orbit": 0.0}, "dissociation_energy_of_MnH2⁻_into_these_in_ωB97M-V_eV": 2.68}, {"dissociative attachment": "e⁻ + MnH2 → MnH + H⁻", "eV": {"ωB97M-V": 2.31, "PBE0-D3(BJ)": 2.29, "r²SCAN-D4": 2.24, "B2GP-PLYP-D3(BJ)": 2.41, "CCSD(T)": 2.27}, "agreement": "They agree on its sign, and span 0.17 eV (7% of ωB97M-V's).", "of_which_eV": {"zero-point": -0.15, "spin–orbit": 0.0}, "dissociation_energy_of_MnH2⁻_into_these_in_ωB97M-V_eV": 2.84}, {"ion pair": "e⁻ + MnH2 → MnH⁺ + H⁻ + e⁻", "eV": {"ωB97M-V": 9.28, "PBE0-D3(BJ)": 9.32, "r²SCAN-D4": 9.32, "B2GP-PLYP-D3(BJ)": 9.39, "CCSD(T)": 9.32}, "agreement": "They agree on its sign, and span 0.11 eV (1% of ωB97M-V's).", "of_which_eV": {"zero-point": -0.13, "spin–orbit": 0.0}}]}], "notes": ["In ωB97M-V the lowest dissociative ionisation here is e⁻ + MnH2 → MnH⁺ + H + 2 e⁻, at 10.04 eV. It's the lowest in the other methods too.", "In ωB97M-V the lowest dissociative attachment here is e⁻ + MnH2 → MnH⁻ + H, at 2.14 eV. It's the lowest in the other methods too."]}, "structures": [{"species": "MnH2", "spin": "sextet", "⟨S²⟩_in_ωB97M-V": 8.76, "spins_relaxed": ["doublet", "quartet", "sextet"], "starts_relaxed": {"by the learned potential": 22, "by DFT": 15}, "in_ωB97X-D3(BJ)": {"parts": [{"part": "Mn", "count": 1, "Hirshfeld_charge_e": 0.42, "Hirshfeld_spin": 4.99}, {"part": "H", "count": 2, "distances_Å": {"Mn–H": 1.697}, "Hirshfeld_charge_e": -0.21, "Hirshfeld_spin": 0.01}], "angles_degrees": {"H–Mn–H": [180]}, "zero_point_energy_eV": 0.244, "harmonic_wavenumbers_cm⁻¹": "320 320 1612 1691", "atoms_Å": "Mn 0.000 0.000 0.000; H -1.425 0.357 0.849; H 1.426 -0.355 -0.848"}}, {"species": "MnH2⁺", "spin": "quintet", "⟨S²⟩_in_ωB97M-V": 6.03, "spins_relaxed": ["singlet", "triplet", "quintet", "septet"], "starts_relaxed": {"by the learned potential": 40, "by DFT": 13}, "in_ωB97X-D3(BJ)": {"parts": [{"part": "Mn", "count": 1, "Hirshfeld_charge_e": 0.85, "Hirshfeld_spin": 4.0}, {"part": "H", "count": 2, "distances_Å": {"Mn–H": 1.757}, "Hirshfeld_charge_e": 0.08, "Hirshfeld_spin": 0.0}], "angles_degrees": {"H–Mn–H": [27]}, "zero_point_energy_eV": 0.343, "harmonic_wavenumbers_cm⁻¹": "884 1386 3261", "atoms_Å": "Mn 0.000 0.000 0.000; H -0.395 -0.915 -1.447; H -0.844 -0.232 -1.524"}}, {"species": "MnH2⁻", "spin": "quintet", "⟨S²⟩_in_ωB97M-V": 6.16, "spins_relaxed": ["singlet", "triplet", "quintet", "septet"], "starts_relaxed": {"by the learned potential": 28, "by DFT": 9}, "in_ωB97X-D3(BJ)": {"parts": [{"part": "Mn", "count": 1, "Hirshfeld_charge_e": -0.44, "Hirshfeld_spin": 4.01}, {"part": "H", "count": 2, "distances_Å": {"Mn–H": 1.701}, "Hirshfeld_charge_e": -0.28, "Hirshfeld_spin": -0.01}], "angles_degrees": {"H–Mn–H": [180]}, "zero_point_energy_eV": 0.231, "harmonic_wavenumbers_cm⁻¹": "433 433 1358 1499", "atoms_Å": "Mn 0.000 0.000 0.000; H 0.942 -1.402 0.202; H -0.942 1.403 -0.201"}}], "notes_on_the_results": {"doubts": ["ωB97M-V is 0.40 eV from CCSD(T) for the adiabatic ionisation energy, so the main value is unsure.", "In the reference determinant of CCSD(T), MnH2⁻ is a mixture of spins (⟨S²⟩ is 6.56, against 6.00 for a pure quintet), which makes CCSD(T) and B2GP-PLYP-D3(BJ) less sure.", "The methods disagree on the spin of MnH: the quintet is lower in ωB97M-V, by up to 0.09 eV. The relaxed MnH is taken as the septet in every method.", "In the reference determinant of CCSD(T), MnH2⁻ at the neutral's structure is a mixture of spins (⟨S²⟩ is 6.56, against 6.00 for a pure quintet), which makes CCSD(T) and B2GP-PLYP-D3(BJ) less sure."]}, "run_times": ["search over shapes, conformers and spins, with the learned potential OrbMol-v2, 2 runs (2 to 3 atoms): 10 to 14 s each on 4 vCPUs (AMD EPYC).", "ωB97X-D3(BJ) relaxations of a neutral species, with its vibrations, and its single points in four functionals and with spin–orbit coupling, and its ions at that structure, its Hartree–Fock orbitals and its dipole in small fields, in PySCF, 3 runs (1 to 3 atoms): 6 to 216 s each on 4 vCPUs (AMD EPYC).", "CCSD(T) in a quadruple-zeta basis, in PySCF, 9 runs (1 to 3 atoms): 4 to 50 s each on 4 vCPUs (AMD EPYC).", "search over the ions' shapes, conformers and spins, with the learned potential OrbMol-v2 (3 atoms): 38 s on 4 vCPUs (AMD EPYC).", "ωB97X-D3(BJ) relaxations of a cation, with its vibrations, and its single points in four functionals and with spin–orbit coupling, in PySCF, 3 runs (1 to 3 atoms): 4 to 106 s each on 4 vCPUs (AMD EPYC).", "ωB97X-D3(BJ) relaxations of an anion, with its vibrations, and its single points in four functionals and with spin–orbit coupling, in PySCF, 3 runs (1 to 3 atoms): 4 to 85 s each on 4 vCPUs (AMD EPYC)."]}